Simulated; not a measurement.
{"conductor": "Cu (fcc)", "boundary": "Σ5 (310)[001] symmetric tilt boundary", "disorientation_deg": 36.9, "guest": "Al", "series": ["The resistance that guests add to the Σ5 (310)[001] symmetric tilt boundary of Cu (fcc)", "The resistance that Al adds to conductors' grain boundaries"], "method": "Landauer transmission at zero bias between two semi-infinite perfect crystals, from plane-wave PAW DFT in our DFT code, in r²SCAN, PBEsol and LAK (the meta-GGA of Lebeda, Aschebrock and Kümmel), all on one structure. The junction's potential comes from a slab of 84 atoms, with about 15 Å or more of each crystal, k-points that span 38 Å or more, a Gaussian smearing of 0.1 eV and no search for lower electronic states. Each crystal's potential comes from a bulk run of its own. The plane waves fade out smoothly around 450 eV in r²SCAN, 360 eV in PBEsol and 570 eV in LAK. The conductance per area, G, is averaged over the electrons' energies at 300 K, with the atoms at rest, and is summed over 2,988 inequivalent k-points in r²SCAN, which the program refined. With G₁ and G₂ the perfect crystals' ballistic conductances, the specific resistance is 1/G − (1/G₁ + 1/G₂)/2, a formula that takes the arriving electrons' directions to be randomised. 1 fΩ m² is 10⁻¹⁵ Ω m². Those sizes and methods are of the cell with 4.95 guests per nm². The clean boundary has the same cutoffs, in its own repeat.", "structure_found_by": "The clean boundary is flat, ordered and at 0 K. 1,189 trials on interatomic potentials, ranked by the learned potential PET-MAD, proposed its forms. r²SCAN relaxed the best in a periodic bicrystal, whose boundaries are about 12 Å apart, and this is the lowest that ended soundly, or the simplest that ties with it. It was then set between two perfect crystals at r²SCAN's lattice, which were held at the offset of that bicrystal's grains, and r²SCAN relaxed the 17 Å between them again, in a slab with about 7 Å or more of each. At 1.24 guests per nm², a learned potential proposed the guest's sites, r²SCAN relaxed 6 of them, and the lowest sound one was taken. Each denser cell starts from that site in a smaller repeat, with no new search, so it needn't be the lowest form at its coverage, and whether it would form wasn't calculated. Every cell was relaxed as a bicrystal with guests at one of its two boundaries, whose grains could part and slide, and then between perfect crystals as the clean one was. The guests are an ordered array, and not a random one. The dilute guest had no moment over 0.1 μB, so no cell has spin.", "tests": "On 15 ordered grain boundaries in 11 conductors, 25 Å of each crystal in the slab changed the resistance by at most 0.5%. Relaxing a region about 10 Å thicker around each of those boundaries changed its resistance by at most 2%. As a second code, SIESTA with TBtrans repeated 200 of our smaller ordered boundaries in PBEsol, on the same structures and by the same formula. Of those, 95 had a guest, and 183 were drawn at random. It gave no result on 2 more. Our DFT code's whole resistance differed from SIESTA's by a median 1.3%, and by at most 20%. In seven null tests, in which the guest was the host's own atom in a shaken supercell, the resistance came within 1.5% of the clean boundary's, and our margin for a real change is twice that. Without the refined run, what the guests add in the main method moved by a median 0.2% of the clean boundary's resistance, and by at most 3%, in 51 cells of 19 cases. A null test at copper's coherent twin was then 3.6% off, so without that run the margin is 7% at a boundary that reflects under a tenth.", "lab_check": "We found no usable measurement of what a known amount of an impurity adds to a boundary's resistance. On elemental metals' clean boundaries this method missed its lab check, as in earlier studies, since real polycrystals resisted up to several times as much.", "the_dilute_site": {"about": "In r²SCAN, PBEsol and RPBE, on r²SCAN's structures, scaled to each method's lattice, at a fixed length and at 0 K. A negative energy favours the boundary over the guest's lowest site in the bulk. In 20 tests, twice the area moved such an energy by about 0.04 eV on average (3 to 6% of the mean size), and by 0.2 eV at most. The lab check above isn't of these energies.", "sort": "in place of Cu", "distance_from_the_boundary's_plane_A": 0.0, "segregation_energy_eV": {"r²SCAN": -0.19, "PBEsol": -0.25, "RPBE": -0.1}}, "by_coverage": [{"guests_per_nm2": 1.24, "guests'_spacing_along_their_rows_and_between_those_A": [9.1, 8.8], "doubts": ["Some of these results are doubtful; see the notes after them."], "results": {"r²SCAN": {"specific_resistance_fOhm_m2": 0.136, "conductance_per_fOhm_m2": 0.9914, "perfect_crystal's_ballistic_conductance_per_fOhm_m2": 1.15, "percent_of_channels_reflected": 13.5, "program's_estimate_of_the_k_sum's_error_in_the_conductance_percent": 0.6}, "PBEsol": {"specific_resistance_fOhm_m2": 0.133, "conductance_per_fOhm_m2": 0.9963, "perfect_crystal's_ballistic_conductance_per_fOhm_m2": 1.15, "percent_of_channels_reflected": 13.2, "program's_estimate_of_the_k_sum's_error_in_the_conductance_percent": 0.7}, "LAK": {"specific_resistance_fOhm_m2": 0.142, "conductance_per_fOhm_m2": 0.9825, "perfect_crystal's_ballistic_conductance_per_fOhm_m2": 1.14, "percent_of_channels_reflected": 14.0, "program's_estimate_of_the_k_sum's_error_in_the_conductance_percent": 0.6}}, "clean_boundary's_specific_resistance_fOhm_m2": {"r²SCAN": 0.153, "PBEsol": 0.151, "LAK": 0.157}, "added_resistance_fOhm_m2": {"r²SCAN": -0.017, "PBEsol": -0.018, "LAK": -0.014}, "added_as_percent_of_the_clean": {"r²SCAN": -11, "PBEsol": -12, "LAK": -9}, "agreement": "All 3 methods with a value have it lower the resistance, by 9% to 12%.", "in_r²SCAN": {"guest's_neighbours_within_1.25_times_its_shortest_bonds_A": {"Cu": [2.59, 2.59, 2.66, 2.66, 2.66, 2.66, 2.82, 2.82, 2.84, 2.84, 2.84, 2.84, 2.89, 2.89]}, "widening_over_the_clean_boundary_A": 0.02, "grains'_slide_from_the_start_A": 0.0, "largest_change_in_a_distance_under_3.5_A_from_the_start_A": 0.02, "guest's_Bader_charge_e": 1.42}, "notes_on_the_results": {"doubts": ["In r²SCAN and PBEsol and LAK this cell or the clean one lacks the second, refined self-consistent run, so their difference is less sure."]}}, {"guests_per_nm2": 2.47, "guests'_spacing_along_their_rows_and_between_those_A": [6.7, 6.1], "doubts": ["Some of these results are doubtful; see the notes after them."], "results": {"r²SCAN": {"specific_resistance_fOhm_m2": 0.151, "conductance_per_fOhm_m2": 0.9758, "perfect_crystal's_ballistic_conductance_per_fOhm_m2": 1.14, "percent_of_channels_reflected": 14.8, "program's_estimate_of_the_k_sum's_error_in_the_conductance_percent": 0.4}, "PBEsol": {"specific_resistance_fOhm_m2": 0.146, "conductance_per_fOhm_m2": 0.9829, "perfect_crystal's_ballistic_conductance_per_fOhm_m2": 1.15, "percent_of_channels_reflected": 14.3, "program's_estimate_of_the_k_sum's_error_in_the_conductance_percent": 0.4}, "LAK": {"specific_resistance_fOhm_m2": 0.162, "conductance_per_fOhm_m2": 0.964, "perfect_crystal's_ballistic_conductance_per_fOhm_m2": 1.14, "percent_of_channels_reflected": 15.6, "program's_estimate_of_the_k_sum's_error_in_the_conductance_percent": 0.5}}, "clean_boundary's_specific_resistance_fOhm_m2": {"r²SCAN": 0.153, "PBEsol": 0.151, "LAK": 0.157}, "added_resistance_fOhm_m2": {"r²SCAN": -0.001, "PBEsol": -0.005, "LAK": 0.005}, "added_as_percent_of_the_clean": {"r²SCAN": -1, "PBEsol": -3, "LAK": 3}, "agreement": "The methods disagree on the sign.", "in_r²SCAN": {"guest's_neighbours_within_1.25_times_its_shortest_bonds_A": {"Cu": [2.59, 2.59, 2.66, 2.66, 2.66, 2.66, 2.81, 2.81, 2.85, 2.85, 2.85, 2.85, 2.88, 2.88]}, "widening_over_the_clean_boundary_A": 0.03, "grains'_slide_from_the_start_A": 0.0, "largest_change_in_a_distance_under_3.5_A_from_the_start_A": 0.05, "guest's_Bader_charge_e": 1.42}, "notes_on_the_results": {"doubts": ["The methods differ by more than twofold on what the guest adds, so its size is unsettled.", "In r²SCAN and PBEsol and LAK this cell or the clean one lacks the second, refined self-consistent run, so their difference is less sure."]}}, {"guests_per_nm2": 4.95, "guests'_spacing_along_their_rows_and_between_those_A": [3.6, 5.6], "doubts": ["Some of these results are doubtful; see the notes after them."], "results": {"r²SCAN": {"specific_resistance_fOhm_m2": 0.2, "conductance_per_fOhm_m2": 0.9311, "perfect_crystal's_ballistic_conductance_per_fOhm_m2": 1.14, "percent_of_channels_reflected": 18.6, "program's_estimate_of_the_k_sum's_error_in_the_conductance_percent": 0.3}, "PBEsol": {"specific_resistance_fOhm_m2": 0.189, "conductance_per_fOhm_m2": 0.943, "perfect_crystal's_ballistic_conductance_per_fOhm_m2": 1.15, "percent_of_channels_reflected": 17.8, "program's_estimate_of_the_k_sum's_error_in_the_conductance_percent": 0.3}, "LAK": {"specific_resistance_fOhm_m2": 0.22, "conductance_per_fOhm_m2": 0.9126, "perfect_crystal's_ballistic_conductance_per_fOhm_m2": 1.14, "percent_of_channels_reflected": 20.0, "program's_estimate_of_the_k_sum's_error_in_the_conductance_percent": 0.2}}, "clean_boundary's_specific_resistance_fOhm_m2": {"r²SCAN": 0.153, "PBEsol": 0.151, "LAK": 0.157}, "added_resistance_fOhm_m2": {"r²SCAN": 0.047, "PBEsol": 0.038, "LAK": 0.063}, "added_as_percent_of_the_clean": {"r²SCAN": 31, "PBEsol": 25, "LAK": 40}, "agreement": "All 3 methods with a value have it raise the resistance, by 25% to 40%.", "in_r²SCAN": {"guest's_neighbours_within_1.25_times_its_shortest_bonds_A": {"Cu": [2.58, 2.58, 2.65, 2.65, 2.65, 2.65, 2.84, 2.84, 2.86, 2.86, 2.86, 2.86, 2.91, 2.92]}, "widening_over_the_clean_boundary_A": 0.16, "grains'_slide_from_the_start_A": 0.0, "largest_change_in_a_distance_under_3.5_A_from_the_start_A": 0.04, "guest's_Bader_charge_e": 1.44}, "notes_on_the_results": {"doubts": ["In r²SCAN and PBEsol and LAK this cell or the clean one lacks the second, refined self-consistent run, so their difference is less sure."]}}], "the_boundary": {"about": "In r²SCAN, for the clean boundary in the periodic bicrystal. A bond joins atoms within 3.05 Å. An atom is disturbed if its neighbours lie, as a root mean square, over a tenth of the shortest bond from their places in either grain.", "lattice_constants_A": [3.576, 3.576, 3.576], "energy_J_m2": 0.972, "excess_volume_A3_per_A2": 0.33, "repeat's_area_A2": 20.2, "the_boundary's_plane_is": "a mirror", "disturbed_atoms_per_nm2": 29.7, "net_bonds_missing_per_nm2": 14.8, "shortest_distances_A": {"bicrystal": {"Cu–Cu": 2.29}, "bulk": {"Cu–Cu": 2.53}}}, "structure_at_4.95_guests_per_nm2": {"guest's_place_among_the_atoms_between_counted_from_0": 14, "repeat_in_the_plane_A": [[3.5757, 0.0, 0.0], [0.0, 5.6536, 0.0]], "lower_crystal": {"fills_the_heights_below_A": 2.978, "vectors_A": [[-3.5757, 0.0, 0.0], [0.0, -5.6536, 0.0], [1.7878, -1.6961, 0.5654]], "atoms_A": [["Cu", 0.895, 0.852, 5.523]]}, "atoms_between_A": [["Cu", 0.895, 1.986, 3.26], ["Cu", 2.683, 0.288, 3.82], ["Cu", 0.895, 4.242, 4.389], ["Cu", 2.683, 2.548, 4.961], ["Cu", 0.895, 0.851, 5.516], ["Cu", 2.683, 4.813, 6.074], ["Cu", 0.895, 3.112, 6.651], ["Cu", 2.683, 1.412, 7.221], ["Cu", 0.895, 5.372, 7.776], ["Cu", 2.683, 3.699, 8.33], ["Cu", 0.895, 1.958, 8.908], ["Cu", 2.683, 0.29, 9.514], ["Cu", 0.895, 4.257, 10.061], ["Cu", 2.683, 2.528, 10.48], ["Al", 0.895, 0.959, 11.646], ["Cu", 2.683, 4.747, 11.647], ["Cu", 2.683, 2.528, 12.814], ["Cu", 0.895, 4.257, 13.232], ["Cu", 2.683, 0.29, 13.78], ["Cu", 0.895, 1.958, 14.386], ["Cu", 2.683, 3.699, 14.963], ["Cu", 0.895, 5.372, 15.518], ["Cu", 2.683, 1.412, 16.072], ["Cu", 0.895, 3.112, 16.643], ["Cu", 2.683, 4.814, 17.219], ["Cu", 0.895, 0.852, 17.777], ["Cu", 2.683, 2.548, 18.333], ["Cu", 0.896, 4.242, 18.904], ["Cu", 2.683, 0.289, 19.473], ["Cu", 0.896, 1.986, 20.033]], "upper_crystal": {"fills_the_heights_above_A": 20.315, "vectors_A": [[3.5757, 0.0, 0.0], [0.0, 5.6536, 0.0], [-1.7878, 1.6961, 0.5654]], "atoms_A": [["Cu", 0.896, 0.853, 17.771]]}}, "run_times": ["r²SCAN relaxation between two leads, in our DFT code (54 atoms): 11 s on one H200.", "r²SCAN relaxation of a bicrystal and its third vector, in our DFT code, 2 runs (80 to 160 atoms): 57 to 248 s each on 32 vCPUs (AMD EPYC, Intel Xeon).", "r²SCAN relaxation of a bicrystal and its third vector, in our DFT code, 2 runs (80 to 160 atoms): 12 s each on one H200.", "r²SCAN relaxation between two leads, in our DFT code (216 atoms): 25 s on one H100.", "r²SCAN transmission in our DFT code, 3 runs (84 to 336 atoms): 52 to 460 s each on one H100.", "PBEsol transmission in our DFT code, 2 runs (168 to 336 atoms): 191 to 429 s each on one H100.", "LAK transmission in our DFT code, 2 runs (168 to 336 atoms): 175 to 484 s each on one H100.", "PBEsol transmission in our DFT code, 2 runs (84 atoms): 1,241 to 1,316 s each on 32 vCPUs (AMD EPYC, Intel Xeon).", "LAK transmission in our DFT code, 2 runs (84 atoms): 1,423 to 3,727 s each on 32 vCPUs (AMD EPYC, Intel Xeon).", "r²SCAN relaxation between two leads, in our DFT code, 2 runs (54 to 108 atoms): 41 to 330 s each on 32 vCPUs (AMD EPYC, Intel Xeon).", "r²SCAN relaxation of a bicrystal and its third vector, in our DFT code, 2 runs (40 atoms): 17 to 71 s each on 16 vCPUs (AMD EPYC).", "r²SCAN transmission in our DFT code (84 atoms): 1,218 s on 32 vCPUs (AMD EPYC)."]}